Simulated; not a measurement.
{"formula": "In2O3", "space_group": "Ia-3", "property": "a dopant's or impurity's charge states, levels and formation energy", "of": {"defect": "Au on In's site", "site": ["In", "8a", 0, 0, 0]}, "series": ["Guests on In's site in In2O3 (Ia-3)", "Au on In's site in different crystals"], "results": {"r²SCAN": {"method": {"name": "r²SCAN supercell at one k-point, searched from several starting structures in PBEsol, corrected for its size, and set against HSE06's band edges", "program": "VASP 6.6.1 for the supercells and the alignment of the band edges, and our DFT code for the host's permittivities, gap in HSE06 and competing phases, with our own scripts for the search, the relaxations and the size correction", "known_error": "As it's run here, against 33 measured levels of 4d and 5d metals on a site (21 in Si or Ge), this method was 0.18 eV off on average, or 14% of the gap (35% at worst), and mostly too high, where guessing mid-gap is 26% off. Any that it didn't find in the gap (5) count as at its edge. That passed our mark. The tests of the method as it's run here weren't blind: the calculation, and our rules for which values count, were refined after results on those cases had been seen, though nothing was fitted to them. Formation energies were checked only for 8 interstitial 3d metals in Si, and were 0.43 eV (16%) from measured ones on average, and mostly too low.", "formation_energies": "They are VASP's, and aren't shifted to our DFT code's, since no repeat in that code gave one. Only one of the host's elements is set by our DFT code's formation energy of the host. VASP's PAW files here are lighter, and on 247 binary compounds such files' formation energies differed from our DFT code's by 2% on average, but by up to 0.6 eV an ion in oxides."}, "values": {"stable_charges": null, "transition_levels": null, "formation_energy_with_fermi_level_at_valence_band_top_eV": null, "formation_energy_with_fermi_level_in_mid_gap_eV": null}}, "HSE06": {"method": {"name": "HSE06 supercell at one k-point, with the atoms relaxed from where r²SCAN left them after a search in PBEsol, and corrected for its size", "program": "Our DFT code, after the semilocal runs in VASP 6.6.1, with our own scripts for the search, the relaxations and the size correction", "known_error": "As it's run here, against 33 measured levels of 4d and 5d metals on a site (21 in Si or Ge), this method was 0.12 eV off on average, or 10% of the gap (32% at worst), and mostly too high, where guessing mid-gap is 26% off. Any that it didn't find in the gap (6) count as at its edge. That passed our mark. The tests of the method as it's run here weren't blind: the calculation, and our rules for which values count, were refined after results on those cases had been seen, though nothing was fitted to them."}, "values": {"stable_charges": null, "transition_levels": null}}, "DD-RSH-CAM": {"method": {"name": "DD-RSH-CAM supercell at one k-point, with the atoms relaxed from where r²SCAN left them after a search in PBEsol, and corrected for its size", "program": "Our DFT code, after the semilocal runs in VASP 6.6.1, with our own scripts for the search, the relaxations and the size correction", "known_error": "As it's run here, against 31 measured levels of 4d and 5d metals on a site (21 in Si or Ge), this method was 0.17 eV off on average, or 13% of the gap (32% at worst), and mostly too high, where guessing mid-gap is 25% off. Any that it didn't find in the gap (6) count as at its edge. That passed our mark. It gave no value for 2 more. The tests of the method as it's run here weren't blind: the calculation, and our rules for which values count, were refined after results on those cases had been seen, though nothing was fitted to them."}, "values": {"stable_charges": null, "transition_levels": null}}}, "agreement": "No functional gave this defect settled charges or levels, so there are none to compare.", "explaining_quantities": {"about": "These are for the first supercell, and the charges that came out stable, except those whose energy is only an estimate. Each functional relaxes from the last one's structure, and stops once it's predicted to gain under 8 meV more (16 in r²SCAN, after its first step), so distances may be a few hundredths of an Å off its own minimum, or still the last one's. One k-point can split bonds that should be equal, by as much as 6% for a soft centre in a narrow gap, and so a splitting of that size doesn't show a real distortion. A guest's move off its site may be false too. Orbitals are Kohn–Sham ones at the supercell's one k-point, which misses the band edges, and count from that functional's own valence-band top with no correction for the cell's charge, so they aren't transition levels. The nearest atoms needn't all be bonded.", "host_band_edges_on_r²SCAN's_structure_with_the_mean_potentials_aligned": {"r²SCAN": {"valence_band_top_eV": 0.0, "conduction_band_bottom_eV": 1.66}, "HSE06": {"valence_band_top_eV": -0.75, "conduction_band_bottom_eV": 1.85}}, "r²SCAN": {"moments_and_shares": "within VASP's atomic spheres", "nearest_atoms_of_the_replaced_atom_Å": {"O": [2.18, 2.18, 2.18, 2.18, 2.18, 2.18]}, "by_charge": {"+2": {"is_settled": false, "nearest_atoms_Å": {"O": [2.03, 2.03, 2.03, 2.03, 2.03, 2.03]}, "guest_off_its_site_Å": 0.01, "largest_move_of_a_host_atom_Å": 0.16, "the_cell's_moment_μB": 0, "highest_filled_orbital": {"eV": -0.12, "percent_on_the_guest": 0}, "lowest_empty_orbital": {"eV": 1.69, "percent_on_the_guest": 41}}, "+1": {"is_settled": false, "nearest_atoms_Å": {"O": [2.05, 2.05, 2.05, 2.05, 2.26, 2.26]}, "guest_off_its_site_Å": 0.0, "largest_move_of_a_host_atom_Å": 0.14, "the_cell's_moment_μB": 1, "moment_on_the_guest_μB": 0.37, "highest_filled_orbital": {"eV": 0.81, "percent_on_the_guest": 38}, "lowest_empty_orbital": {"eV": 1.8, "percent_on_the_guest": 44}}, "0": {"is_settled": false, "nearest_atoms_Å": {"O": [2.05, 2.05, 2.05, 2.05, 2.56, 2.57]}, "guest_off_its_site_Å": 0.0, "largest_move_of_a_host_atom_Å": 0.39, "the_cell's_moment_μB": 0, "highest_filled_orbital": {"eV": 1.06, "percent_on_the_guest": 39}, "lowest_empty_orbital": {"eV": 2.54, "percent_on_the_guest": 49}}}}, "HSE06": {"moments_and_shares": "Hirshfeld's and Voronoi's, in our DFT code", "nearest_atoms_of_the_replaced_atom_Å": {"O": [2.18, 2.18, 2.18, 2.18, 2.18, 2.18]}, "by_charge": {"+2": {"is_settled": false, "nearest_atoms_Å": {"O": [2.01, 2.01, 2.01, 2.01, 2.01, 2.02]}, "guest_off_its_site_Å": 0.01, "largest_move_of_a_host_atom_Å": 0.18, "the_cell's_moment_μB": 0, "highest_filled_orbital": {"eV": -0.12, "percent_on_the_guest": 0}, "lowest_empty_orbital": {"eV": 2.94, "percent_on_the_guest": 35}}, "+1": {"is_settled": false, "nearest_atoms_Å": {"O": [2.03, 2.03, 2.03, 2.03, 2.26, 2.26]}, "guest_off_its_site_Å": 0.0, "largest_move_of_a_host_atom_Å": 0.16, "the_cell's_moment_μB": 1, "moment_on_the_guest_μB": 0.38, "highest_filled_orbital": {"eV": 0.72, "percent_on_the_guest": 30}, "lowest_empty_orbital": {"eV": 2.81, "percent_on_the_guest": 37}}, "0": {"is_settled": false, "nearest_atoms_Å": {"O": [2.03, 2.03, 2.03, 2.04, 2.59, 2.59]}, "guest_off_its_site_Å": 0.0, "largest_move_of_a_host_atom_Å": 0.42, "the_cell's_moment_μB": 0, "highest_filled_orbital": {"eV": 0.92, "percent_on_the_guest": 28}, "lowest_empty_orbital": {"eV": 3.57, "percent_on_the_guest": 1}}}}, "DD-RSH-CAM": {"moments_and_shares": "Hirshfeld's and Voronoi's, in our DFT code", "nearest_atoms_of_the_replaced_atom_Å": {"O": [2.18, 2.18, 2.18, 2.18, 2.18, 2.18]}, "by_charge": {"+2": {"is_settled": false, "nearest_atoms_Å": {"O": [1.99, 1.99, 1.99, 2.0, 2.0, 2.0]}, "guest_off_its_site_Å": 0.01, "largest_move_of_a_host_atom_Å": 0.2, "the_cell's_moment_μB": 0, "highest_filled_orbital": {"eV": -0.12, "percent_on_the_guest": 0}, "lowest_empty_orbital": {"eV": 4.4, "percent_on_the_guest": 35}}, "+1": {"is_settled": false, "nearest_atoms_Å": {"O": [2.02, 2.02, 2.02, 2.02, 2.27, 2.27]}, "guest_off_its_site_Å": 0.0, "largest_move_of_a_host_atom_Å": 0.17, "the_cell's_moment_μB": 1, "moment_on_the_guest_μB": 0.37, "highest_filled_orbital": {"eV": 0.53, "percent_on_the_guest": 28}, "lowest_empty_orbital": {"eV": 4.14, "percent_on_the_guest": 36}}, "0": {"is_settled": false, "nearest_atoms_Å": {"O": [2.03, 2.03, 2.03, 2.03, 2.59, 2.6]}, "guest_off_its_site_Å": 0.0, "largest_move_of_a_host_atom_Å": 0.42, "the_cell's_moment_μB": 0, "highest_filled_orbital": {"eV": 0.83, "percent_on_the_guest": 26}, "lowest_empty_orbital": {"eV": 4.67, "percent_on_the_guest": 1}}, "-1": {"is_settled": false, "nearest_atoms_Å": {"O": [2.21, 2.21, 2.22, 2.22, 2.57, 2.58]}, "guest_off_its_site_Å": 0.0, "largest_move_of_a_host_atom_Å": 0.4, "the_cell's_moment_μB": 1, "moment_on_the_guest_μB": 0.57, "highest_filled_orbital": {"eV": 1.5, "percent_on_the_guest": 35}, "lowest_empty_orbital": {"eV": 4.73, "percent_on_the_guest": 1}}}}}, "structure": {"host": {"relaxed_in": "r²SCAN", "relaxed_by": "our DFT code", "cell": {"a": 10.157}, "sites": [["In", "8a", 0, 0, 0], ["In", "24d", 0.2839, 0, 0.25], ["O", "48e", 0.0954, 0.1401, 0.6322]], "starting_structure": "a measured one from the Crystallography Open Database"}, "defect_in_r²SCAN": {"supercell_vectors_Å": [[0.0, 0.0, -10.157], [0.0, 10.157, 0.0], [10.157, 0.0, 0.0]], "the_16_nearest_atoms_from_the_guest_by_charge_Å": {"+2, not settled": [["O", -1.31, -1.27, 0.87], ["O", 1.28, -0.87, 1.31], ["O", 0.88, -1.31, -1.28], ["O", -0.87, 1.32, 1.27], ["O", -1.27, 0.88, -1.32], ["O", 1.31, 1.28, -0.88], ["In", 0.01, -2.56, 2.21], ["In", -2.21, -0.01, 2.56], ["In", 2.56, -2.21, -0.01], ["In", -2.56, 2.22, 0.01], ["In", 2.21, 0.01, -2.56], ["In", -0.01, 2.57, -2.22], ["In", -2.55, -2.9, -0.04], ["In", -0.03, -2.54, -2.91], ["In", -2.9, -0.03, -2.55], ["In", 2.91, 0.04, 2.55]], "+1, not settled": [["O", -1.29, 0.9, -1.31], ["O", -1.34, -1.26, 0.9], ["O", 1.34, 1.26, -0.91], ["O", 1.29, -0.9, 1.31], ["O", -1.02, 1.46, 1.38], ["O", 1.02, -1.47, -1.38], ["In", -0.01, 2.54, -2.2], ["In", 0.01, -2.54, 2.2], ["In", -2.21, 0.03, 2.56], ["In", -2.56, 2.21, 0.03], ["In", 2.21, -0.04, -2.57], ["In", 2.56, -2.22, -0.03], ["In", 2.53, 2.88, 0.03], ["In", 2.88, 0.02, 2.53], ["In", -2.53, -2.89, -0.03], ["In", -2.88, -0.03, -2.54]], "0, not settled": [["O", -1.3, 0.92, -1.29], ["O", 1.3, -0.92, 1.29], ["O", -1.35, -1.23, 0.93], ["O", 1.36, 1.23, -0.93], ["O", 1.21, -1.66, -1.53], ["O", -1.21, 1.67, 1.53], ["In", -0.01, 2.52, -2.18], ["In", 0.01, -2.52, 2.18], ["In", 2.21, -0.09, -2.57], ["In", -2.21, 0.09, 2.57], ["In", -2.57, 2.23, 0.05], ["In", 2.57, -2.23, -0.05], ["In", 2.51, 2.86, 0.02], ["In", -2.51, -2.86, -0.02], ["In", -2.87, -0.02, -2.52], ["In", 2.87, 0.02, 2.52]]}}}, "notes": {"on all the methods": ["Charges from +2 to −2 were calculated, in a supercell of 80 atoms whose images lie 10.2 Å apart. There, at one mean-value k-point, away from Γ, VASP relaxed 50 defect structures with PBEsol, and then, with r²SCAN, the best at each charge that the defect held. A relaxation stops, often at its first step in the second functional, once it is predicted to gain under 4 meV more in the first or 8 meV in the second (16 after its first step), and that gain is counted. One that runs out of steps may have up to 50 meV left. The size correction (after Kumagai and Oba) uses a static permittivity of 10.5. Each of two sites of In had its own search through the charges. The numbers here are for the site In1, on which the defect costs least in r²SCAN, to within 0.1 eV, in mid-gap.", "The levels on the other site are only for information, and are from r²SCAN's energies, counted from HSE06's valence-band top. On In2 it costs 0.29 eV more in mid-gap, and has (+2/+1) at 1.00 eV; (+1/0) at 1.45 eV.", "An electron that might trap itself beside it wasn't sought.", "Only the nearest neighbours are listed, so longer bonds may be left out.", "An element's sites are numbered in the order in which the structure lists them.", "Every value leaves out spin–orbit coupling, which in r²SCAN hardly changes the host's gap. It is strong in the 5d shell of Au, so any level or spin that involves that shell is less sure.", "The host was relaxed with its symmetry kept. On a coarser k-mesh that both codes took, VASP's gap with the supercell's PAW files differs from our DFT code's in HSE06 by +0.003 eV (+0.1%), and in DD-RSH-CAM by −0.003 eV (−0.1%).", "DD-RSH-CAM's share of exact exchange comes from the electronic permittivity in r²SCAN, and wasn't made self-consistent. Fitted to the screening in the random-phase approximation on r²SCAN's bands, its inverse range is 1.40 Å⁻¹.", "The search can miss a lower structure. In the quickest 59 settled defects of a random sample, twelve further random starting structures at each charge that they held lowered the least energy at some Fermi level by over 0.1 eV in 8, in r²SCAN's first supercell, and by up to 1.3 eV (26% of that gap). This record's search had no such random structures.", "To scale any error here, 0.1 eV is 3.8% of this crystal's gap in HSE06. The tests and other runs of ours that the methods' notes cite mostly used earlier builds of the programs."], "on r²SCAN": ["The band edges are HSE06's, by our DFT code, 2.6 eV apart, with the top placed by VASP. Aligned by the mean electrostatic potential, HSE06's valence-band top lies 0.75 eV below r²SCAN's, and its conduction-band bottom 0.19 eV above r²SCAN's, whose gap is 1.66 eV with the supercell's settings. Unless it is said below, a deep level stays put while those edges move, so its depth changes by that edge's shift.", "The defect's levels aren't settled, since at a charge of +1 a run didn't finish or didn't settle.", "The study goes on without counting those runs of the defect, so none of the numbers below is settled. As the Fermi level rises through the gap, the defect's charge goes from +2 to +1, then 0. (+2/+1) lies 1.51 eV above the valence-band top and 1.09 eV below the conduction-band bottom. (+1/0) lies 1.91 eV above the valence-band top and 0.69 eV below the conduction-band bottom.", "At a charge of 0, it has 4 O at 2.05 Å, where In had 6 O at 2.18 Å (of which 2 O are now 2.56 Å away). At a charge of +1, with one unpaired electron and 84% of the atoms' spin on one Au and two O, it has 6 O at 2.05 to 2.26 Å, where In had 6 O at 2.18 Å. At a charge of +2, it has 6 O at 2.03 Å, where In had 6 O at 2.18 Å.", "Formation energy, not settled: 1.55 eV with the Fermi level in mid-gap (−1.05 eV at the valence-band top and 2.37 eV at the conduction-band bottom), under the conditions of growth that favour the defect most, with chemical potentials, counted from the elements at 0 K, of 0.00 eV for Au and −2.98 eV for In, in equilibrium with elemental Au and O₂ gas at 1000 K and 1 bar. Where the energy is below zero, the defect would form until it had moved the Fermi level.", "At a charge of +1 the defect can capture a hole from the valence-band top, which frees 1.51 eV. Its luminescence isn't settled, since its levels aren't, so these numbers are only for information. The atoms then move, by 2.0 amu^½ Å in mass-weighted distance, and give 0.93 eV to phonons, so the emission peaks at 0.58 eV. Of that relaxation, 0.22 eV is the correction for the cell's size, mostly for the ions' polarisation beyond it. The motion and its forces are only those within the cell. By the forces that set off that motion, the phonons' mean energy is 45 meV, and so the Huang–Rhys factor is 21. That makes the band 0.48 eV wide at half its height in the cold, and 0.58 eV at 300 K. The two states' parabolas cross 0.09 eV up, which is the classical barrier to capture without light. Any error in HSE06's gap passes into these energies.", "At a charge of +1 at least one starting structure didn't settle, or moved atoms too far out for this cell, and is left out. Where Au has a partly filled d or f shell, its levels are less sure, since r²SCAN misplaces such a shell.", "The chemical potentials rest on energies at 0 K in r²SCAN, by our DFT code, of the elements, the host and any competing phases, each relaxed within its symmetry and searched for lower magnetic states in small cells. Those phases were picked from lists of known and predicted crystals by earlier calculations and learned potentials' estimates, so one may have been missed. Unmeasured cells that seem to be only the host with a little of the guest weren't counted."], "on HSE06": ["The defect's levels aren't settled, since at a charge of +1 a run didn't finish or didn't settle. The study goes on without counting those runs of the defect, so none of the numbers below is settled.", "Our DFT code then relaxed the perfect cell and five of the defect's structures in HSE06, on the same lattice. The perfect cell's atoms hardly moved. The valence-band top and the gap of 2.61 eV are HSE06's by our DFT code for the crystal's own cell, whose atoms were relaxed likewise, but on a k-mesh and with its symmetry kept. That hardly changed the gap.", "At each structure's end our DFT code searched for a lower electronic state, with the net spin free. The atoms were held in that search, so it can miss a state that is lower only once they have moved. For the states that count it found none more than 0.03 eV lower.", "As the Fermi level rises through the gap, the defect's charge goes from +2 to +1, then 0. (+2/+1) lies 1.38 eV above the valence-band top and 1.22 eV below the conduction-band bottom. (+1/0) lies 1.60 eV above the valence-band top and 1.01 eV below the conduction-band bottom.", "Counting from the valence-band top, the study from r²SCAN's energies, in the same gap, has (+2/+1) at 1.51 eV; (+1/0) at 1.91 eV.", "At a charge of 0, it has 4 O at 2.03 Å, where In had 6 O at 2.18 Å (of which 2 O are now 2.59 Å away). At a charge of +1, with one unpaired electron and 84% of the atoms' spin on one Au and two O, it has 6 O at 2.03 to 2.26 Å, where In had 6 O at 2.18 Å. At a charge of +2, it has 6 O at 2.01 Å, where In had 6 O at 2.18 Å.", "The defect's own relaxation in HSE06 gained 0.04 eV at +2, 0.02 eV at +1, 0.03 eV at 0, 0.01 eV at −1 and 0.05 eV at −2.", "At a charge of +1 the defect can capture a hole from the valence-band top, which frees 1.38 eV. Its luminescence isn't settled, since its levels aren't, so these numbers are only for information. The atoms then move, by 2.1 amu^½ Å in mass-weighted distance, and give 1.24 eV to phonons, so the emission peaks at 0.14 eV. Of that relaxation, 0.24 eV is the correction for the cell's size, mostly for the ions' polarisation beyond it. The motion and its forces are only those within the cell. By the forces that set off that motion, the phonons' mean energy is 49 meV, and so the Huang–Rhys factor is 26. That makes the band 0.58 eV wide at half its height in the cold, and 0.67 eV at 300 K. The two states' parabolas cross 0.00 eV up, which is the classical barrier to capture without light. Any error in HSE06's gap passes into these energies.", "At a charge of +1 at least one starting structure didn't settle, or moved atoms too far out for this cell, and is left out. Where Au has a partly filled d or f shell, its levels are less sure, since its starting structures and spins come from semilocal functionals, and a hybrid too can misplace such a shell."], "on DD-RSH-CAM": ["The defect's levels aren't settled, since at a charge of +1 a run didn't finish or didn't settle. The study goes on without counting those runs of the defect, so none of the numbers below is settled.", "Our DFT code then relaxed the perfect cell and five of the defect's structures in DD-RSH-CAM, on the same lattice. The perfect cell's atoms moved by up to 0.01 Å, which gained 0.03 eV, and the defect's structures were given the same moves beforehand. The valence-band top and the gap of 3.68 eV are DD-RSH-CAM's by our DFT code for the crystal's own cell, whose atoms were relaxed likewise, but on a k-mesh and with its symmetry kept. That hardly changed the gap. DD-RSH-CAM's share of exact exchange falls from 100% at short range to 23% at long range, which is the inverse of the crystal's electronic permittivity, and is half way between at 0.3 Å.", "At each structure's end our DFT code searched for a lower electronic state, with the net spin free. The atoms were held in that search, so it can miss a state that is lower only once they have moved. For the states that count it found none more than 0.03 eV lower.", "As the Fermi level rises through the gap, the defect's charge goes from +2 to +1, then 0, then −1. (+2/+1) lies 1.97 eV above the valence-band top and 1.70 eV below the conduction-band bottom. (+1/0) lies 2.18 eV above the valence-band top and 1.50 eV below the conduction-band bottom. (0/−1) lies 3.52 eV above the valence-band top and 0.16 eV below the conduction-band bottom.", "Counting from the valence-band top, the study from r²SCAN's energies, in HSE06's gap of 2.6 eV, has (+2/+1) at 1.51 eV; (+1/0) at 1.91 eV. That puts (+2/+1) 1.09 eV and (+1/0) 0.69 eV below HSE06's conduction-band bottom.", "At a charge of 0, it has 4 O at 2.03 Å, where In had 6 O at 2.18 Å (of which 2 O are now 2.59 Å away). At a charge of +1, with one unpaired electron and 87% of the atoms' spin on one Au and two O, it has 6 O at 2.02 to 2.27 Å, where In had 6 O at 2.18 Å. At a charge of −1, with one unpaired electron and 54% of the atoms' spin on one Au, it has 6 O at 2.21 to 2.58 Å, where In had 6 O at 2.18 Å. At a charge of +2, it has 6 O at 2.00 Å, where In had 6 O at 2.18 Å.", "The defect's own relaxation in DD-RSH-CAM gained 0.07 eV at +2, 0.04 eV at +1, 0.05 eV at 0, 0.01 eV at −1 and 0.16 eV at −2.", "At a charge of +1 the defect can capture a hole from the valence-band top, which frees 1.97 eV. Its luminescence isn't settled, since its levels aren't, so these numbers are only for information. The atoms then move, by 2.3 amu^½ Å in mass-weighted distance, and give 1.41 eV to phonons, so the emission peaks at 0.56 eV. Of that relaxation, 0.27 eV is the correction for the cell's size, mostly for the ions' polarisation beyond it. The motion and its forces are only those within the cell. By the forces that set off that motion, the phonons' mean energy is 49 meV, and so the Huang–Rhys factor is 29. That makes the band 0.62 eV wide at half its height in the cold, and 0.72 eV at 300 K. The two states' parabolas cross 0.06 eV up, which is the classical barrier to capture without light. Any error in DD-RSH-CAM's gap passes into these energies.", "At a charge of +1 at least one starting structure didn't settle, or moved atoms too far out for this cell, and is left out. Where Au has a partly filled d or f shell, its levels are less sure, since its starting structures and spins come from semilocal functionals, and a hybrid too can misplace such a shell."]}, "run_times": ["HSE06 single point, with a search for lower states, in our DFT code (80 atoms): 14 s on one H100.", "HSE06 relaxation, with a search for lower states, in our DFT code, 6 runs (80 atoms): 13 to 31 s each on one H200.", "HSE06 band edges of the host in our DFT code (40 atoms): 54 s on 16 vCPUs (AMD EPYC).", "HSE06 relaxation of the host's own cell in our DFT code (40 atoms): 105 s on 8 vCPUs (AMD EPYC).", "HSE06 band edges of the host in our DFT code (40 atoms): 225 s on 8 vCPUs (Intel Xeon).", "DD-RSH-CAM single point, with a search for lower states, in our DFT code (80 atoms): 454 s on 8 vCPUs (AMD EPYC).", "DD-RSH-CAM relaxation, with a search for lower states, in our DFT code, 4 runs (80 atoms): 398 to 1,056 s each on 8 vCPUs (AMD EPYC).", "DD-RSH-CAM band edges of the host in our DFT code (40 atoms): 102 s on 16 vCPUs (AMD EPYC).", "DD-RSH-CAM relaxation of the host's own cell in our DFT code (40 atoms): 226 s on 8 vCPUs (Intel Xeon).", "DD-RSH-CAM band edges of the host in our DFT code (40 atoms): 318 s on 8 vCPUs (AMD EPYC).", "DD-RSH-CAM relaxation, with a search for lower states, in our DFT code, 2 runs (80 atoms): 25 to 50 s each on one H200.", "HSE06 single point, with a search for lower states, in our DFT code (80 atoms): 11 s on one H200.", "DD-RSH-CAM single point, with a search for lower states, in our DFT code (80 atoms): 13 s on one H200."]}